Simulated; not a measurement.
{"formula": "CsSrF3", "space_group": "R-3c", "property": "relaxed structure and formation energy", "method": {"name": "r²SCAN", "program": "dft", "known_error": "On oxides and halides in our tests, it missed measured formation enthalpies by 0.07 eV per atom and volumes by 1% on average. Its competing phases and elements may have used any of our builds. Put on one zero, their energies agreed within 0.13 meV per atom in nine of ten, but about one magnetic run in fifty ended in another state."}, "notes": ["A learned potential took the relaxation's first steps, and DFT finished it. No distortion of lower symmetry was looked for, except any that an order of spins or orbitals brings, so the crystal may be unstable against one.", "The hull is built from a list of measured and predicted phases of these elements, in the same method. Most of those were relaxed by a learned potential and then loosely by DFT, which in a few left the potential's cell as it was.", "The formation energy is relative to bcc Cs, fcc Sr (ferromagnetic in r²SCAN, unlike the real metal; the moments lower that metal by about 8 meV per Sr atom) and F₂ molecules.", "The gap of a halide in r²SCAN is typically 25 to 35% too narrow, by our tests."], "values": {"formation_energy_eV_per_atom": -3.672, "energy_above_hull_meV_per_atom": 15, "cohesive_energy_eV_per_atom": 4.69, "band_gap_eV": 7.27, "gap_is_direct": true, "least_direct_gap_eV": 7.27, "density_g_per_cm3": 4.3, "volume_Å3_per_atom": 21.45, "magnetic_order": "none", "dimensions_of_bonding": 3, "is_polar": false, "nearest_neighbours_Å": {"Sr–F": 2.39, "Cs–F": 3.08}, "neighbours": {"Cs": "12 F (3 at 3.08, 6 at 3.36 and 3 at 3.67 Å) [CsF₁₂ cuboctahedron]", "Sr": "6 F at 2.39 Å [SrF₆ octahedron]", "F": "2 Sr at 2.39 Å (166° apart) and 4 Cs (1 at 3.08, 2 at 3.36 and 1 at 3.67 Å)"}, "lowest_mixture_of_other_formulas": [{"formula": "SrF2", "space_group": "Fm-3m", "share_of_atoms": 0.6, "formation_energy_eV_per_atom": -4.24, "structure_is_from": "the Materials Project"}, {"formula": "CsF", "space_group": "Fm-3m", "share_of_atoms": 0.4, "formation_energy_eV_per_atom": -2.856, "structure_is_from": "the Materials Project"}], "energy_above_that_mixture_meV_per_atom": 15}, "structure": {"cell": {"a": 6.746, "c": 16.328}, "sites": [["Cs", "6a", 0, 0, 0.25], ["Sr", "6b", 0, 0, 0], ["F", "18e", 0.4559, 0, 0.25]], "relaxed_in": "r²SCAN", "before_relaxation": {"source": "a calculated one from the Open Quantum Materials Database", "space_group": "R-3c", "cell": {"a": 6.659, "c": 15.685}, "sites": [["Cs", "6a", 0, 0, 0.25], ["Sr", "6b", 0, 0, 0], ["F", "18e", 0.4394, 0, 0.25]]}}, "notes_on_the_results": {"notes": ["Through its 6 F, Sr shares corners with 6 Sr (Sr–F–Sr 166°). That count leaves out Cs.", "Another structure of this formula, one from OQMD in space group Pnma, is level with the crystal, and has nearly the same volume.", "Another structure of this formula, one from the Materials Project in space group Pm-3m, lies 3 meV per atom above the crystal, which counts as a tie, and has nearly the same volume.", "No moments survive from a start with parallel spins.", "The band gap is direct, at Γ."]}, "run_times": {"relaxation_and_ground_state": ["The learned potential PET-MAD, first guess at the structure, which DFT may not use (10 atoms): 14 s on 4 vCPUs (AMD EPYC).", "r²SCAN single point, 2 runs (10 atoms): 8 s (6×6×6 k-mesh) and 12 s (50 k-points, spin-polarised) on 4 vCPUs (Intel Xeon).", "r²SCAN relaxation (10 atoms, 50 k-points, 6 steps): 15 s on 4 vCPUs (Intel Xeon).", "r²SCAN single point with band energies, 2 runs (10 atoms, 50 k-points): 8 s (bands at 18 k-points) and 10 s (bands at 32 k-points) on 4 vCPUs (Intel Xeon).", "Together these used 4.5 vCPU-minutes."]}}